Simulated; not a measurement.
{"material": "amorphous Lu₀.₇Hf₀.₃O₁.₆₅ on GaN", "family": "amorphous insulators on GaN and silicon carbide", "design": {"channel": "GaN", "host": "Lu", "guest": "Hf", "share": 0.3, "nitrogen": 0}, "what": "one cell of amorphous Lu₀.₇Hf₀.₃O₁.₆₅", "formula": "Hf11Lu26O61", "method": "Quenched from the melt with the learned potential PET-MAD, which also gave the vibrations, and relaxed with its cell in r²SCAN (our DFT code). The gap with vibrations is from one snapshot, so its difference from the gap at rest is noisy. A gap is at Γ. It passes over one filled level for every 20 anions, and up to as many empty ones that are spread over fewer than ten atoms. The optical permittivity is from r²SCAN in VASP.", "check_against_measurements": {"summary": "Barriers for holes were compared with 18 photoemission values from three groups, mostly of simple oxides on GaN. A change of insulator within one group's values was 0.63 eV off, against 1.03 eV for predicting no change, but among the metal oxides alone it was hardly better than predicting no change. Barriers for electrons failed the same check (1.6 eV off, no better than no change), and oxynitrides, the interface's own dipole and the other properties are unchecked.", "properties": {"barrier for holes": {"bar": "missed, with an error in a change of 0.63 eV, where 0.5 was allowed and predicting no change gives 1.03", "least_change_taken_as_resolved": "0.65 eV"}}, "failed": {"barrier for electrons": "an error in a change of 1.63 eV, against a bar of 0.50 and 1.60 for predicting no change"}}, "known_limit": "Against 12 measured cases on GaN and SiC, ten of this method's conduction edges were within about 0.8 eV, as often high as low. MgO's was about 3 eV too low, and that of an oxide of Al and Ti 1.5 eV too high. So a change in the barrier for electrons between insulators was no better than predicting none.", "caveats": ["By our own rule, a cell is partly crystallised if its cations' strongest Bragg peak is over half a perfect crystal's. Glassy ones have 0.15 to 0.4 of it, and some lie between.", "The hybrid's gaps of these glasses can miss those of real films by about 2 eV either way. Silica's is 9.9 eV against a measured 8.9 (Afanas'ev and Stesmans, 2000), and MgO's barriers on GaN are 2.3 eV for holes and 0.1 for electrons, against a measured 1.2 and 2.8 (Supardan and colleagues, 2019)."], "quench_ps": 13.8, "partly_crystallised": false, "density_g_cm3": 9.087, "optical_permittivity_zz": 3.751, "gap_ev": {"r2scan": 3.98, "hse06": 5.116, "dielectric_dependent_pbe0": 6.008, "dielectric_dependent_pbe0_with_vibrations": 5.814}, "cations": {"Hf": {"anions_around": 6.091, "median_bond_angstrom": 2.1}, "Lu": {"anions_around": 6.385, "median_bond_angstrom": 2.235}}, "largest_force_left_ev_angstrom": 0.049, "structure_from_learned_potential": {"lattice_angstrom": [[11.077, 0.0, 0.0], [0.0, 11.077, 0.0], [0.0, 0.0, 11.077]], "sites_fractional": [["O", 0.0612, 0.5592, 0.1258], ["Hf", 0.2841, 0.2217, 0.2877], ["Hf", 0.9402, 0.2526, 0.3823], ["O", 0.3052, 0.7465, 0.5266], ["Lu", 0.919, 0.4197, 0.1114], ["Lu", 0.9679, 0.2027, 0.686], ["O", 0.0608, 0.0312, 0.111], ["O", 0.5486, 0.1406, 0.6589], ["Lu", 0.1603, 0.1838, 0.0297], ["O", 0.6253, 0.1403, 0.4317], ["O", 0.3645, 0.2354, 0.9874], ["O", 0.5478, 0.8719, 0.5018], ["O", 0.7864, 0.8707, 0.6395], ["O", 0.7901, 0.016, 0.9329], ["Lu", 0.2026, 0.7895, 0.3802], ["Lu", 0.3659, 0.158, 0.8062], ["O", 0.1087, 0.1595, 0.3371], ["O", 0.4539, 0.2481, 0.2162], ["O", 0.2978, 0.3996, 0.361], ["Hf", 0.6644, 0.5353, 0.0253], ["O", 0.6383, 0.5782, 0.826], ["Lu", 0.6996, 0.5234, 0.3271], ["O", 0.3285, 0.7804, 0.0436], ["O", 0.1632, 0.2089, 0.8441], ["O", 0.8462, 0.6266, 0.4073], ["O", 0.7786, 0.1913, 0.7093], ["O", 0.5136, 0.0557, 0.8868], ["O", 0.1002, 0.8008, 0.9425], ["O", 0.6241, 0.3819, 0.4356], ["Lu", 0.4077, 0.4001, 0.0816], ["O", 0.5495, 0.408, 0.9506], ["Lu", 0.2991, 0.3795, 0.5488], ["O", 0.536, 0.9145, 0.0947], ["Lu", 0.9614, 0.9149, 0.5738], ["O", 0.8939, 0.8641, 0.3879], ["O", 0.3368, 0.1733, 0.4555], ["O", 0.5884, 0.6968, 0.0405], ["Lu", 0.2452, 0.6581, 0.6791], ["Hf", 0.8502, 0.0987, 0.0825], ["O", 0.037, 0.4043, 0.3554], ["Lu", 0.7946, 0.4345, 0.7728], ["Lu", 0.9782, 0.5187, 0.5118], ["Hf", 0.9966, 0.9863, 0.2897], ["O", 0.9602, 0.2413, 0.0463], ["Lu", 0.939, 0.7025, 0.2463], ["Lu", 0.6384, 0.2585, 0.2767], ["O", 0.6573, 0.6647, 0.584], ["Lu", 0.6746, 0.0366, 0.7787], ["O", 0.8113, 0.4489, 0.9601], ["O", 0.6221, 0.8476, 0.8288], ["Lu", 0.4488, 0.866, 0.9131], ["Lu", 0.2175, 0.6319, 0.0004], ["O", 0.8172, 0.3524, 0.2689], ["O", 0.3313, 0.5033, 0.906], ["O", 0.0957, 0.6288, 0.3673], ["O", 0.8761, 0.6049, 0.7039], ["Lu", 0.1729, 0.0975, 0.5364], ["Hf", 0.2193, 0.9158, 0.1116], ["O", 0.8522, 0.9102, 0.1543], ["Lu", 0.7215, 0.7985, 0.4571], ["O", 0.0709, 0.7807, 0.6853], ["O", 0.5886, 0.457, 0.1742], ["Lu", 0.4836, 0.6879, 0.5109], ["O", 0.8648, 0.3428, 0.5321], ["Hf", 0.483, 0.4638, 0.788], ["O", 0.9494, 0.1092, 0.5046], ["Lu", 0.4659, 0.7484, 0.1841], ["Hf", 0.1751, 0.4944, 0.2628], ["O", 0.111, 0.5734, 0.8451], ["Hf", 0.6698, 0.2599, 0.5695], ["Lu", 0.4737, 0.0436, 0.5188], ["Lu", 0.4856, 0.1051, 0.0758], ["O", 0.3269, 0.8596, 0.2614], ["O", 0.4072, 0.5507, 0.6369], ["O", 0.8015, 0.5889, 0.1589], ["O", 0.9717, 0.3715, 0.7703], ["Hf", 0.72, 0.7206, 0.7421], ["O", 0.8738, 0.1206, 0.2704], ["O", 0.0892, 0.8312, 0.2198], ["Lu", 0.7226, 0.8504, 0.0219], ["O", 0.3638, 0.3332, 0.7266], ["O", 0.2777, 0.9984, 0.9468], ["O", 0.0542, 0.0274, 0.6964], ["O", 0.3235, 0.7854, 0.7939], ["Hf", 0.9921, 0.7027, 0.8298], ["O", 0.6186, 0.383, 0.692], ["O", 0.2045, 0.3364, 0.1537], ["O", 0.291, 0.0794, 0.1696], ["O", 0.3168, 0.5719, 0.1691], ["Lu", 0.1852, 0.9238, 0.7939], ["O", 0.1422, 0.2725, 0.6022], ["O", 0.156, 0.5028, 0.6035], ["Lu", 0.158, 0.3903, 0.7826], ["O", 0.3088, 0.0273, 0.6635], ["O", 0.1106, 0.9379, 0.4421], ["O", 0.8299, 0.7374, 0.9015], ["O", 0.6781, 0.1548, 0.1138], ["O", 0.5809, 0.6841, 0.3396]]}, "structure_after_r2scan": {"lattice_angstrom": [[10.906, 0.012, 0.094], [0.012, 11.263, 0.101], [0.094, 0.101, 11.143]], "sites_fractional": [["O", 0.0626, 0.5569, 0.1302], ["Hf", 0.2802, 0.2144, 0.2834], ["Hf", 0.9369, 0.2467, 0.3819], ["O", 0.3002, 0.7513, 0.5261], ["Lu", 0.9204, 0.4169, 0.1192], ["Lu", 0.978, 0.2047, 0.695], ["O", 0.0611, 0.0302, 0.1101], ["O", 0.5512, 0.1459, 0.6642], ["Lu", 0.1566, 0.1843, 0.0264], ["O", 0.6353, 0.1471, 0.4389], ["O", 0.3585, 0.234, 0.9778], ["O", 0.5519, 0.8742, 0.4938], ["O", 0.7862, 0.8704, 0.6374], ["O", 0.7918, 0.0207, 0.9361], ["Lu", 0.1972, 0.7893, 0.3791], ["Lu", 0.3761, 0.1588, 0.7982], ["O", 0.106, 0.1599, 0.3363], ["O", 0.4504, 0.2472, 0.2065], ["O", 0.2957, 0.3864, 0.3602], ["Hf", 0.6667, 0.5363, 0.0284], ["O", 0.6366, 0.5819, 0.8315], ["Lu", 0.6948, 0.5187, 0.3305], ["O", 0.3279, 0.7781, 0.0412], ["O", 0.132, 0.2223, 0.8433], ["O", 0.8444, 0.615, 0.4154], ["O", 0.7835, 0.2061, 0.7239], ["O", 0.5176, 0.058, 0.8863], ["O", 0.1015, 0.7973, 0.9397], ["O", 0.6044, 0.3821, 0.439], ["Lu", 0.406, 0.3962, 0.0776], ["O", 0.5537, 0.4095, 0.9502], ["Lu", 0.3099, 0.3874, 0.5473], ["O", 0.5332, 0.9135, 0.0914], ["Lu", 0.9623, 0.922, 0.5747], ["O", 0.8977, 0.8541, 0.3883], ["O", 0.345, 0.1497, 0.4383], ["O", 0.5953, 0.6976, 0.045], ["Lu", 0.2445, 0.6608, 0.6794], ["Hf", 0.8434, 0.1022, 0.086], ["O", 0.0317, 0.4009, 0.3558], ["Lu", 0.7945, 0.4343, 0.7786], ["Lu", 0.9754, 0.4997, 0.5282], ["Hf", 0.9899, 0.9791, 0.282], ["O", 0.9562, 0.2421, 0.0521], ["Lu", 0.9456, 0.6856, 0.2566], ["Lu", 0.6303, 0.2587, 0.2797], ["O", 0.6513, 0.6691, 0.5931], ["Lu", 0.6827, 0.0421, 0.7808], ["O", 0.8197, 0.4529, 0.9627], ["O", 0.6271, 0.8541, 0.8309], ["Lu", 0.4498, 0.8687, 0.9117], ["Lu", 0.2155, 0.6308, 0.002], ["O", 0.8096, 0.3474, 0.2696], ["O", 0.3293, 0.5032, 0.9049], ["O", 0.103, 0.6223, 0.3669], ["O", 0.8733, 0.6108, 0.7091], ["Lu", 0.1777, 0.0971, 0.5325], ["Hf", 0.2189, 0.9144, 0.1086], ["O", 0.8452, 0.9213, 0.1573], ["Lu", 0.727, 0.7906, 0.4605], ["O", 0.0711, 0.7843, 0.6859], ["O", 0.5858, 0.4568, 0.1749], ["Lu", 0.482, 0.6958, 0.5111], ["O", 0.8495, 0.3389, 0.5216], ["Hf", 0.4841, 0.4693, 0.7894], ["O", 0.9503, 0.116, 0.5164], ["Lu", 0.4639, 0.7413, 0.1828], ["Hf", 0.1774, 0.4876, 0.2646], ["O", 0.1068, 0.5721, 0.8477], ["Hf", 0.6725, 0.2694, 0.5712], ["Lu", 0.4836, 0.0444, 0.5225], ["Lu", 0.4829, 0.1035, 0.073], ["O", 0.3242, 0.8541, 0.2569], ["O", 0.4097, 0.5555, 0.6379], ["O", 0.8033, 0.5831, 0.1648], ["O", 0.9747, 0.3937, 0.7212], ["Hf", 0.7196, 0.7225, 0.7462], ["O", 0.8722, 0.1175, 0.2735], ["O", 0.0846, 0.826, 0.2145], ["Lu", 0.7239, 0.8544, 0.024], ["O", 0.3652, 0.3379, 0.7284], ["O", 0.2762, 0.9983, 0.9412], ["O", 0.0598, 0.0269, 0.6971], ["O", 0.3303, 0.7841, 0.7898], ["Hf", 0.9913, 0.7041, 0.8305], ["O", 0.6208, 0.3901, 0.6935], ["O", 0.2004, 0.3345, 0.1509], ["O", 0.2904, 0.0758, 0.165], ["O", 0.3202, 0.567, 0.1669], ["Lu", 0.1887, 0.9206, 0.7909], ["O", 0.1572, 0.271, 0.5973], ["O", 0.1652, 0.5048, 0.6002], ["Lu", 0.1624, 0.3968, 0.7804], ["O", 0.3152, 0.0302, 0.6636], ["O", 0.1084, 0.942, 0.4356], ["O", 0.8293, 0.7406, 0.9055], ["O", 0.6719, 0.1561, 0.1185], ["O", 0.5776, 0.6792, 0.3417]]}, "run_times": ["r²SCAN and HSE06 on the channel's crystal in our DFT code (4 atoms): 11 s on 16 vCPUs (Intel Xeon).", "melt, quench and vibrations of the glass with PET-MAD, 6 runs (98 atoms): 1,496 to 2,487 s each on 4 vCPUs (AMD EPYC, Intel Xeon).", "r²SCAN relaxation of the glass in our DFT code, 6 runs (98 atoms): 164 to 827 s each on 16 vCPUs (AMD EPYC, Intel Xeon).", "levels of the glass in our DFT code, once with HSE06 and twice with dielectric-dependent PBE0, 6 runs (98 atoms): 479 to 1,295 s each on 16 vCPUs (AMD EPYC, Intel Xeon).", "melt and quench of the insulator on the channel with PET-MAD, 10 runs (283 atoms): 950 to 2,119 s each on 16 vCPUs (AMD EPYC, Intel Xeon).", "r²SCAN relaxation of the stack in our DFT code, 10 runs (373 atoms): 383 to 967 s each on 16 vCPUs (AMD EPYC, Intel Xeon)."]}